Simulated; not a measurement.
{"formula": "Mn4Co11Ga5", "space_group": "R-3m", "property": "vacancy", "of": {"defect": "Ga vacancy", "site": ["Ga", "6c", 0, 0, 0.299], "ends_as": "Co on Ga's site beside a vacancy of Co", "charge": 0}, "method": {"name": "r²SCAN supercell, relaxed in a fixed cell", "program": "dft", "known_error": "In 25 pure metals the vacancy's energy was 0.3 eV from the measured one on average and up to 1.1 eV off; no alloy or metallic compound was checked, and of magnetic compounds only two oxides, whose O vacancies were 0.3 and 0.9 eV too high."}, "notes": ["It is in an antiferromagnetic supercell of 160 atoms that repeats every 8.1 Å.", "In the compound the chemical potential of Ga is at most its element's, and wherever it is lower, the vacancy costs less by as much.", "An element's sites are numbered in the order in which the structure lists them.", "The remaining notes are on the crystal's structure and ground state.", "r²SCAN can give a metal moments that are too large, or that the real one lacks, and can choose the wrong order."], "caution": "The crystal's structure or ground state is in some doubt; see the notes after the results.", "structure": {"cell": {"a": 4.027, "c": 49.417}, "sites": [["Mn", "6c", 0, 0, 0.2011], ["Mn", "6c", 0, 0, 0.3999], ["Co", "3a", 0, 0, 0], ["Co", "6c", 0, 0, 0.0488], ["Co", "6c", 0, 0, 0.1508], ["Co", "6c", 0, 0, 0.25], ["Co", "6c", 0, 0, 0.3488], ["Co", "6c", 0, 0, 0.4502], ["Ga", "3b", 0, 0, 0.5], ["Ga", "6c", 0, 0, 0.0996], ["Ga", "6c", 0, 0, 0.299]], "relaxed_in": "r²SCAN", "starting_structure": "a guess, made by putting other elements into another crystal's structure, and relaxing or resizing it with learned potentials"}, "values": {"formation_energy_with_its_atom_put_in_its_element_eV": 1.77, "the_same_with_no_atom_moved_eV": 3.62, "element_as": "α-Ga (space group Cmce)", "change_of_net_moment_muB": 3.9}, "ground_state": {"method": "r²SCAN", "program": "dft", "energy_above_hull_meV_per_atom": 0, "magnetic_order": "antiferromagnetic", "kind_of_order_is_decided_in_this_method": false}, "notes_on_the_results": {"notes": ["Of the sites that DFT relaxed, the cheapest is Ga3.", "Relaxing moves the nearest atoms: 11 Co by between 2.42 Å inwards and 0.01 Å outwards; 3 Mn by 0.02 Å inwards. One Co atom moves into the empty site and leaves its own, so the defect is an antisite beside a vacancy of Co. The distances that shorten by 0.4 Å or more, to under 3.6 Å, are 3 Co–Co from 2.88 to 2.37 Å, 1 Co–Co from 4.89 to 2.41 Å, 3 Co–Co from 4.08 to 2.46 Å and 3 Co–Co from 4.73 to 2.89 Å.", "A learned potential (PET-OMat) gave DFT its first guess. It also pushed the atoms around this vacancy to look for other minima, and the lowest that it reached in that way led DFT to the form that counts. Such a search can miss a still lower one. Also relaxed: Ga3 from its first guess, 1.47 eV higher (its largest move is Co's 0.20 Å). That comparison is only on the relaxation's coarser k-points. Further sites were relaxed only with that potential, which can't rule out Ga2 and Ga1.", "The remaining notes are on the crystal's structure and ground state.", "The magnetic order is undecided, since the lowest states are too close to rank with confidence."]}, "run_times": {"this_property": ["Choice of a supercell: 1 s on 16 vCPUs (AMD EPYC).", "The learned potential PET-OMat, relaxations of a supercell with a vacancy (159 atoms, 3 defect positions): 52 s on 16 vCPUs (AMD EPYC).", "r²SCAN relaxation in a fixed cell, 3 runs (16 k-points, spin-polarised): from 6.7 min (159 atoms, 9 steps) to 12 min (159 atoms, 5 steps) on 16 vCPUs, summing to 30 min.", "r²SCAN single point, 4 runs (spin-polarised): from 26 s (40 atoms, 64 k-points) to 21 min (159 atoms, 100 k-points) on 16 vCPUs, summing to 24 min.", "Together these used 15 vCPU-hours.", "Its runs, timed or not, include those on the perfect crystal, but not any shared ones behind its element's energy."]}}